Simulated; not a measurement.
{"formula": "Sc4IrPd2", "space_group": "R-3m", "property": "optical response and colour of a metal", "method": {"name": "r²SCAN", "program": "dft", "known_error": "In our tests on 21 metals, its reflectance near 633 nm missed the measured one by 4 percentage points in the median, but by 19 to 28 in copper, TiN and AuAl₂, and in an earlier test by 38 in VN."}, "notes": ["The spectrum is that of independent particles, without local fields or spin–orbit coupling. The free electrons' damping isn't calculated, but taken as 0.1 eV. The transitions between bands are smeared by 0.1 eV, and their lifetimes, which would smooth peaks and dips, are left out.", "A reflectance is a flat surface's at normal incidence, and the colour is that of its mirror reflection in daylight. They and ε are means over polarisations. The film is free-standing and has that mean ε, and the sunlight is AM1.5G. The sphere is far smaller than the wavelength, and a value for a range is a mean over photon energy.", "The lowest plasmon is taken as the first energy at which ε₁ rises through zero with an ε₂ under 2, or under 5 if that zero is sharp. The strongest peak of energy loss can lie far higher. Over 8 eV ε₁ often grazes zero, so the plasmon can be many eV wide, and another zero could have counted. Its energy hasn't been tested against measurement."], "structure": {"cell": {"a": 4.572, "c": 22.549}, "sites": [["Sc", "6c", 0, 0, 0.1241], ["Sc", "6c", 0, 0, 0.3752], ["Ir", "3a", 0, 0, 0], ["Pd", "6c", 0, 0, 0.2512]], "relaxed_in": "r²SCAN", "starting_structure": "a calculated one from the Alexandria database"}, "values": {"unscreened_plasma_energy_of_free_electrons_eV": 3.43, "least_unscreened_plasma_energy_over_polarisations_eV": 3.23, "polarisation_of_plasmon_and_onset": "none, as they are those of the mean ε", "lowest_plasmon_eV": 11.6, "interband_onset_eV": null, "reflectance_percent": {"450 nm": 39, "550 nm": 45, "633 nm": 50, "650 nm": 50}, "permittivity_at_633_nm": {"ε1": -1.6, "ε2": 13}, "interband_ε2": {"0.5 eV": 41, "0.75 eV": 49, "1 eV": 50, "1.25 eV": 28, "1.5 eV": 18, "2 eV": 13, "3 eV": 7.7, "5 eV": 10}, "plasmonic_quality_−ε1/ε2_at_633_nm": 0.12, "colour_CIELAB": {"L*": 74, "a*": -1, "b*": 7, "C*": 7}, "sunlight_absorbed_by_an_opaque_piece_percent": 45, "daylight_through_a_10_nm_film_percent": 35, "width_of_hyperbolic_range_eV": 0.0, "absorption_of_a_small_sphere_in_water_um2_per_um3": {"400 to 700 nm": 22, "700 to 1350 nm": 6.4}, "mean_interband_ε2_from_800_to_2500_nm": 39}, "ground_state": {"method": "r²SCAN", "program": "dft", "energy_above_hull_meV_per_atom": 51, "magnetic_order": "none"}, "notes_on_the_results": {"notes": ["The free electrons' plasma energy is 3.43 eV (3.5 across c and 3.2 along c). The mean ε₁ first rises through zero at 0.44 eV, but with an ε₂ of 48 that is too damped to count as a plasmon. The lowest zero that is sharp, or has little loss, is the plasmon at 11.60 eV.", "Up to 8 eV, the mean ε₂ of the transitions between bands has local peaks of 55 at 0.9 eV and 14 at 4.4 eV. It is already over 1 at 0.3 eV, the lowest energy that is looked at, so no onset is given. A clear window, in which it stays under 1 just above the plasmon, is looked for only where the plasmon lies under 5 eV.", "Between 0.5 and 5 eV, a small sphere of it in water absorbs with its most prominent peak at 2.86 eV, where its cross-section for each volume is 29 μm² per μm³ and ε is 1.4 + 7.1i for the polarisation that absorbs most. By 5 eV that cross-section has risen further, to 52. The sphere's plasmon needs ε₁ near −3.5 and a small ε₂.", "From 0.38 eV to 0.48 eV, ε₁ is negative for one polarisation and positive for another, and that is the widest of several such stretches. But to count as hyperbolic it has to be larger in size than ε₂ in both, and no such range is 0.05 eV wide. Within that stretch it comes nearest at 0.43 eV, where ε is −10 + 47i across c and 12 + 51i along c."]}, "run_times": {"this_property": ["r²SCAN single point with independent-particle optics (7 atoms, 500 k-points, 124 bands, k·p interpolation between the k-points): 73 s on 4 vCPUs (AMD EPYC)."]}}